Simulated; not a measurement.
{"formula": "La4SiAs2", "space_group": "I-42d", "property": "electric field gradients and quadrupole couplings", "method": {"name": "r²SCAN+rVV10", "program": "dft", "known_error": "In our tests on 74 crystals, 83 quadrupole couplings of various elements lay typically 10% from the measured ones, and within 25% four times in five, though small ones can be far off."}, "notes": ["The gradients are for atoms at rest. Vzz is the tensor's principal value of largest size. A coupling is the size of eQVzz/h, for the isotope's tabulated quadrupole moment Q (Stone, IAEA, INDC(NDS)-0833, 2021)."], "caution": "Some of these results are doubtful; see the notes after them.", "structure": {"cell": {"a": 9.215, "c": 9.225}, "sites": [["La", "16e", 0.0662, 0.1828, 0.3056], ["Si", "4a", 0, 0, 0], ["As", "8d", 0.3753, 0.25, 0.125]], "relaxed_in": "r²SCAN+rVV10", "starting_structure": "a guess, made by putting other elements into another crystal's structure, and relaxing or resizing it with learned potentials"}, "values": {"sites": {"La": {"Vzz_1e21_V_per_m2": -7.0, "asymmetry": 0.24, "isotope": "139La", "quadrupole_coupling_size_MHz": 34.9, "highest_NQR_line_MHz": 7.43}, "Si": {"Vzz_1e21_V_per_m2": 1.15, "asymmetry": 0.0}, "As": {"Vzz_1e21_V_per_m2": 5.38, "asymmetry": 0.3, "Vzz_axis": "at right angles to c", "isotope": "75As", "quadrupole_coupling_size_MHz": 40.4, "highest_NQR_line_MHz": 20.5}}}, "ground_state": {"method": "r²SCAN+rVV10", "program": "dft", "energy_above_hull_meV_per_atom": 13, "magnetic_order": "none"}, "notes_on_the_results": {"notes": ["By Löwdin's projections, As's p orbital along the axis of Vzz holds 1.28 electrons, and the two across it 1.29 each on average. These counts move charge from anions to cations, so they compare only between sites with like neighbours, and to about 0.03 electron. In our tests an imbalance of under 0.2 electron followed the gradient poorly.", "At La and Si, a coarser mesh of k-points may change the gradient by up to a quarter, or by 0.04 × 10²¹ V/m² where it is small."]}, "run_times": {"this_property": ["r²SCAN+rVV10 single point with electric field gradients, 2 runs (14 atoms): 18 s (8×8×8 k-mesh) and 18 s (256 k-points) on 16 vCPUs (AMD EPYC).", "r²SCAN+rVV10 single point (14 atoms, 256 k-points): 28 s on 16 vCPUs (AMD EPYC).", "Together these used 17 vCPU-minutes."]}}